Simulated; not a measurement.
{"formula": "WP5O15", "space_group": "P2_1/m", "property": "orbital make-up of the electronic states", "method": {"name": "r²SCAN+U+rVV10 (U = 3 eV on W), with Löwdin's projections of the states", "program": "our DFT code", "known_error": "In our tests on eleven compounds of Cr to Ni, VASP's U, which acts on other orbitals than our DFT code's, gave the d states 1 to 9 points more of the valence edge, in one made the lowest empty state another band's, and moved the d states' centre up by up to 0.4 eV and the anion's p down by up to 0.6 in the five where those were compared, while another choice of orbitals often changes a share by 10 to 60% of itself."}, "notes": ["Our DFT code projects the states on free atoms' orbitals, made orthogonal by Löwdin's method, and our own script averages over energy, so counts and shares are approximate.", "A shell's centre is the mean energy of the middle 80% of its filled states, over all its element's atoms, and its marks are the means around their 10% and 90% points. Its count includes its share of the bonds, so a formally empty shell has one too.", "Energies are from the valence-band top, and states are counted down to −12 eV. A shell may have gaps between its marks, so its centre is a mean and needn't be a level. Weight in a distant band can pull a mark far out, and the centre too.", "The U lowers the filled states of the shell that it acts on and raises the empty ones, so these figures depend on its size.", "The shares of the highest filled and the lowest empty state are means over any states that are degenerate with them. Those within 0.3 eV can differ, since a flatter band nearby can outweigh that state.", "The rest of the states lies in shells that aren't named, such as most elements' outer s, or in no orbital, as between the atoms. Most metals' empty p shells aren't projected on, so their neighbours' counts and shares take in part of that weight.", "These states are calculated without spin–orbit coupling, which would split W 5d.", "The remaining notes are on the crystal's structure and ground state.", "The magnetic orders were compared without spin–orbit coupling, which is strong on W, and can change which is lowest.", "r²SCAN+U+rVV10 can choose the wrong magnetic order, or give one to a crystal that really has none.", "A U can give moments to a compound with one d electron that really has none, as it does the metal SrVO₃, and VO₂, whose ions really pair."], "caution": "Some of these results are doubtful; see the notes after them.", "structure": {"cell": {"a": 5.19, "b": 13.76, "c": 8.347, "beta": 103.51}, "sites": [["W", "2a", 0, 0, 0], ["P", "2e", 0.0508, 0.25, 0.4564], ["P", "4f", 0.1559, 0.0812, 0.66], ["P", "4f", 0.4954, 0.1432, 0.9838], ["O", "2e", 0.3403, 0.25, 0.4842], ["O", "2e", 0.4509, 0.25, 0.0382], ["O", "2e", 0.8547, 0.25, 0.2995], ["O", "4f", 0.002, 0.5348, 0.2159], ["O", "4f", 0.0322, 0.6615, 0.4248], ["O", "4f", 0.2124, 0.6207, 0.9797], ["O", "4f", 0.2821, 0.0116, 0.5737], ["O", "4f", 0.3387, 0.0765, 0.0696], ["O", "4f", 0.381, 0.1424, 0.7955]], "relaxed_in": "r²SCAN+U+rVV10 (U = 3 eV on W)", "starting_structure": "a calculated one from the Alexandria database"}, "values": {"filled_shells": {"W 5d": {"electrons_per_atom": 3.2, "centre_eV": -6.03, "lower_mark_eV": -9.7, "upper_mark_eV": -1.3}, "P 3p": {"electrons_per_atom": 1.1, "centre_eV": -6.84, "lower_mark_eV": -10.5, "upper_mark_eV": -2.0}, "O 2p": {"electrons_per_atom": 4.8, "centre_eV": -4.6, "lower_mark_eV": -8.9, "upper_mark_eV": -1.2}}, "shares_within_0.3_eV_of_the_valence_band_top_percent": {"O 2p": 96, "P 3p": 2, "the rest": 2}, "shares_within_0.3_eV_of_the_conduction_band_bottom_percent": {"W 5d": 66, "O 2p": 27, "P 3p": 2, "the rest": 5}, "shares_of_the_highest_filled_state_percent": {"O 2p": 96, "P 3p": 2, "the rest": 2}, "shares_of_the_lowest_empty_state_percent": {"W 5d": 68, "O 2p": 25, "P 3p": 2, "the rest": 5}}, "ground_state": {"method": "r²SCAN+U+rVV10", "program": "our DFT code", "energy_above_hull_meV_per_atom": 100, "magnetic_order": "antiferromagnetic"}, "notes_on_the_results": {"notes": ["What a shell has below the lowest energy that is counted, as in the 2s bands of N, O and F, is left out, so its count can be short. That limit may run through a band here, so the marks and centres of P 3p may depend on it.", "The remaining notes are on the crystal's structure and ground state.", "The electrons with a U may settle in several states, and this is the lowest that a search found in this cell.", "The gap in r²SCAN+U+rVV10 may be too narrow, but a U on Mo or W can also open a gap in a crystal that is really a metal."]}, "run_times": {"this_property": ["Our DFT code, r²SCAN+U+rVV10 single point with density of states (84 atoms, 3×3×3 k-mesh, 168-point k-mesh for the density of states, spin-polarised): 15 min on 16 vCPUs (AMD EPYC)."]}}